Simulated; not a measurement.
{"formula": "K2NaVCl6", "space_group": "Fm-3m", "property": "band gap", "method": {"name": "HSE06, without phonons or spin–orbit coupling", "program": "dft", "known_error": "In our tests on 44 magnetic insulators of 3d metals, HSE06 missed the measured gap, mostly an edge of absorption, by 0.7 eV on average, and was usually too wide."}, "notes": ["Whether the gap is direct is judged in the zone of the magnetic cell, which is twice as large as the crystal's primitive cell and folds its bands.", "Excitations within a partly filled d shell can absorb light far below this gap.", "The remaining notes are on the crystal's structure and ground state.", "r²SCAN+U+rVV10 can choose the wrong magnetic order, or give one to a crystal that really has none."], "caution": "The crystal's structure or ground state is in some doubt; see the notes after the results.", "values": {"band_gap_eV": 2.97, "gap_type": "indirect", "least_direct_gap_eV": 3.11, "sizes_of_the_largest_moments_within_atomic_spheres_μB": {"V": 1.74}}, "structure": {"cell": {"a": 10.033}, "sites": [["K", "8c", 0.25, 0.25, 0.25], ["Na", "4a", 0, 0, 0], ["V", "4b", 0.5, 0.5, 0.5], ["Cl", "24e", 0.2632, 0, 0]], "relaxed_in": "r²SCAN+U+rVV10 (U = 1 eV on V)", "starting_structure": "a calculated one from the Alexandria database"}, "ground_state": {"method": "r²SCAN+U+rVV10", "program": "dft", "energy_above_hull_meV_per_atom": 16, "band_gap_eV": 1.57, "magnetic_order": "antiferromagnetic", "kind_of_order_is_decided_in_this_method": false}, "notes_on_the_results": {"notes": ["The remaining notes are on the crystal's structure and ground state.", "The magnetic order is undecided, since the lowest states are too close to rank with confidence. The spins lie 7.1 Å or more apart and hardly couple, so they would be paramagnetic at all but the lowest temperatures.", "The gap depends on the order: in r²SCAN+U+rVV10 and on the same k-points, another state, with a net moment of 2.0 μB per formula unit, has a gap that is 0.16 eV narrower."]}, "run_times": {"this_property": ["HSE06 single point with band energies (20 atoms, 15 k-points, bands at 5 k-points, spin-polarised): 36 s on 16 vCPUs (AMD EPYC)."]}}